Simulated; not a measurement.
{"formula": "U3Si", "space_group": "Pm-3m", "property": "relaxed structure and formation energy", "method": {"name": "r²SCAN", "program": "dft", "known_error": "On compounds of Pa to Cm in our tests, with or without rVV10, it missed over 50 measured formation enthalpies by 0.07 to 0.08 eV per atom and 147 volumes by 2.2% on average. Its competing phases and elements may have used any of our builds. Put on one zero, their energies agreed within 0.13 meV per atom in nine of ten, but about one magnetic run in fifty ended in another state."}, "notes": ["A learned potential took the relaxation's first steps, and DFT finished it. No distortion of lower symmetry was looked for, except any that an order of spins or orbitals brings, so the crystal may be unstable against one.", "The values with spin–orbit coupling rest on a further run, with no atom moved and the spins started along c. All the others leave it out. With Pa to Cm we haven't tested the coupling's effect on the formation energy against measurement, and it can differ much between functionals and between programs.", "The hull is built from a list of measured and predicted phases of these elements, in the same method. Most of those were relaxed by a learned potential and then loosely by DFT, which in a few left the potential's cell as it was.", "In our tests the cohesive energies of Th to Cm missed by up to 1 eV per atom.", "The states at the Fermi level are averaged over about 0.1 eV.", "The formation energy is relative to α-U and diamond Si.", "A real form can lie above another if it is made at high pressure or temperature. DFT can also misrank two forms, as r²SCAN puts rutile above anatase, and hcp Co above bcc.", "A partly filled 5f shell has several states in r²SCAN, and a calculation can end in one that is up to 0.1 eV per atom above the lowest, with another gap and another ranking of the magnetic orders. In our tests, r²SCAN's volumes for metals with moments on uranium ran from 4% too small to 7% too large.", "The moments on uranium are the spins alone, without the orbital moment, which opposes the spin and is usually as large or larger. The real moments on uranium, and their order, may be quite different, and in many such metals they vanish.", "Uranium has no stable isotope, so this crystal is radioactive.", "DFT can miss strong correlation in the 5f bands of uranium, so the real states at the Fermi level may be quite different."], "caution": "Some of these results are doubtful; see the notes after them.", "structure": {"cell": {"a": 4.245}, "sites": [["U", "3c", 0, 0.5, 0.5], ["Si", "1a", 0, 0, 0]], "relaxed_in": "r²SCAN", "before_relaxation": {"source": "a calculated one from the Materials Project", "space_group": "Pm-3m", "cell": {"a": 4.24}, "sites": [["U", "3c", 0, 0.5, 0.5], ["Si", "1a", 0, 0, 0]]}}, "values": {"formation_energy_eV_per_atom": -0.217, "energy_above_hull_meV_per_atom": 41, "cohesive_energy_eV_per_atom": 5.48, "band_gap_eV": 0.0, "states_at_fermi_level_per_eV_per_atom": 1.68, "unenhanced_sommerfeld_coefficient_mJ_per_K2_per_mol_of_atoms": 3.96, "density_g_per_cm3": 16.11, "volume_Å3_per_atom": 19.13, "magnetic_order": "ferromagnetic", "kind_of_order_is_decided_in_this_method": false, "net_moment_μB_per_formula_unit": 1.63, "formation_energy_with_spin_orbit_eV_per_atom": -0.229, "band_gap_with_spin_orbit_eV": 0.0, "states_at_fermi_level_with_spin_orbit_per_eV_per_atom": 1.93, "dimensions_of_bonding": 3, "is_polar": false, "nearest_neighbours_Å": {"U–Si": 3.0, "U–U": 3.0}, "neighbours": {"U": "8 U at 3.00 Å and 4 Si at 3.00 Å [cuboctahedron]", "Si": "12 U at 3.00 Å [cuboctahedron]"}, "lowest_mixture_of_other_formulas": [{"formula": "U2Si", "space_group": "C2/c", "share_of_atoms": 0.75, "formation_energy_eV_per_atom": -0.344, "structure_is_from": "our own calculations"}, {"formula": "U", "share_of_atoms": 0.25}], "energy_above_that_mixture_meV_per_atom": 41}, "measured": ["Measured at an unlisted temperature, in space group I4/mcm: a = 6.033 Å and c = 8.690 Å (Kimmel and Nadiv, Acta Crystallographica B 31, 1351, 1975; COD 2106537). The relaxed volume is 3.3% smaller. The relaxed crystal is more symmetric than the measured one: its cell's shape differs by strains of up to 1.2%, and its atoms are displaced by up to 0.20 Å. The measured crystal has twice as many atoms in its primitive cell.", "The measured enthalpy of formation is −0.271 eV per atom, at 298 K, by calorimetry, for the crystal whose published structure has space group I4/mcm (quoted by He et al., arXiv:1701.04962, 2017).", "A measured enthalpy of formation is usually for about 298 K, and from the elements in their standard states. It includes zero-point motion and the heat that the compound and its elements take up from 0 K, which a calculated formation energy leaves out.", "Measured on U3Si (I4/mcm): band gap 0 eV (metallic, no gap).", "Measured on U3Si (ε, tetragonal, I4/mcm): density 15.57 g/cm³ (298 K).", "Measured on U3Si (I4/mcm): density 15.6 g/cm³.", "Measured on U3Si (ε, body-centred tetragonal, I4/mcm): density 15.58 g/cm³ (theoretical density).", "Measured on U3Si (I4/mcm): formation enthalpy -100 kJ/mol (fluorine bomb calorimetry).", "Measured on U3Si (I4/mcm): formation enthalpy -105 kJ/mol (at 298 K, by calorimetry).", "Measured: volume 20.52 Å³/atom (diffraction)."], "notes_on_the_results": {"notes": ["Another structure of this formula, one from the Materials Project in space group I4/mmm, lies 38 meV per atom below the crystal. That structure has a formation energy of −0.255 eV per atom and 19.1 Å³ per atom, and is listed with 8 atoms in its primitive cell. On its own mesh of k-points, that structure's gap is zero in r²SCAN.", "The relaxed crystal is itself among the listed phases, and the Materials Project or the COD lists a sample in its space group.", "The magnetic order is undecided, since the lowest states are too close to rank with confidence. DFT often gives a metal weak moments that the real one lacks, so this one's may not be real.", "Spin–orbit coupling's change in the states at the Fermi level is so large that it may come from a sharp peak in the density of states, and is then unreliable."]}, "run_times": {"relaxation_and_ground_state": ["The learned potential PET-OMat, first guess at the structure, which DFT may not use (4 atoms): 13 s on 4 vCPUs (AMD EPYC).", "r²SCAN single point, 9 runs: from 5 s (4 atoms, 500 k-points, light settings) to 36 s (8 atoms, 250 k-points, spin-polarised, light settings) on 4 vCPUs (AMD EPYC), summing to 2.0 min.", "r²SCAN single point (8 atoms, 1,728 k-points, spin-polarised): 34 s on 16 vCPUs (AMD EPYC).", "r²SCAN relaxation, 2 runs (4 atoms, 500 k-points, spin-polarised, 5 steps): 42 to 50 s each on 4 vCPUs (AMD EPYC).", "r²SCAN relaxation, 2 runs (4 atoms, spin-polarised, 4 steps): 43 s (2,916 k-points) and 47 s (3,456 k-points) on 16 vCPUs (AMD EPYC).", "r²SCAN single point with band energies (4 atoms, 3,456 k-points, bands at 118 k-points, spin-polarised): 45 s on 4 vCPUs (AMD EPYC).", "r²SCAN single point with density of states (4 atoms, 2,048 k-points, spin-polarised): 47 s on 4 vCPUs (Intel Xeon).", "r²SCAN+SOC single point with density of states (4 atoms, 2,048 k-points): 38 s on 16 vCPUs (AMD EPYC).", "Together these used 64 vCPU-minutes."]}}